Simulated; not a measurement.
{"formula": "FeCo3B4", "space_group": "Pm", "property": "magnetic moments under pressure", "method": {"name": "r²SCAN, from cells of slightly less and more volume with the shape and atoms relaxed, at 0 K", "program": "dft", "known_error": "In our tests of r²SCAN on three strongly magnetic metals, the net moment's fall with pressure was within 12% of the measured one in two of them, but three times too small in YFe₂, and in 29 crystals whose d ln m/d ln V was 1 or more, another meta-GGA found no magnetic order in half, and typically differed by a factor of two in the rest."}, "notes": ["The remaining notes are on the crystal's structure and ground state.", "r²SCAN puts the magnetic metals Cr, Fe and Co too low in energy beside many of their compounds, so one that has been made can seem unstable, most of all where that element is among its competing phases.", "r²SCAN can give a metal moments that are too large, or that the real one lacks, and can choose the wrong order."], "caution": "The crystal's structure or ground state is in some doubt; see the notes after the results.", "values": {"log_moment_slope_with_log_volume": 3.77, "hydrostatic_bulk_modulus_GPa": 291}, "structure": {"cell": {"a": 3.922, "b": 3.012, "c": 5.2, "beta": 90.88}, "sites": [["Fe", "1a", 0, 0, 0], ["Co", "1a", 0.2437, 0, 0.4973], ["Co", "1b", 0.4954, 0.5, 0.1452], ["Co", "1b", 0.7457, 0.5, 0.643], ["B", "1a", 0.4973, 0, 0.8539], ["B", "1a", 0.7426, 0, 0.3585], ["B", "1b", 0.2551, 0.5, 0.7826], ["B", "1b", 0.9916, 0.5, 0.292]], "relaxed_in": "r²SCAN", "starting_structure": "a calculated one from the Open Quantum Materials Database"}, "ground_state": {"method": "r²SCAN", "program": "dft", "energy_above_hull_meV_per_atom": 26, "magnetic_order": "ferrimagnetic", "kind_of_order_is_decided_in_this_method": false}, "notes_on_the_results": {"notes": ["With 2% less and more volume (steps of 0.02 in ln V), and the shape and atoms relaxed, in the same magnetic order, the pressure changes by +6.11 and −5.55 GPa, which is a bulk modulus of 291 GPa. Each 1% of volume changes a by 0.30%, b by 0.26% and c by 0.44%, and the angles too.", "The integral of the spin density's size, which is 0.34 μB per atom, changes by −7.32% when squeezed and by +7.78% when stretched, so d ln m/d ln V is 3.77. The net moment changes by −0.006 and +0.003 μB per formula unit.", "The remaining notes are on the crystal's structure and ground state.", "The magnetic order is undecided, since the lowest states are too close to rank with confidence."]}, "run_times": {"this_property": ["r²SCAN relaxation in a fixed cell, 7 runs (8 atoms, 1,386 k-points, spin-polarised): from 33 s (3 steps) to 57 s (4 steps) on 16 vCPUs (AMD EPYC), summing to 5.2 min."]}}